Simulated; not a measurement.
{"formula": "K4ZnF6", "space_group": "R-3c", "property": "spin–orbit splittings at the band edges", "method": {"name": "r²SCAN with spin–orbit coupling", "program": "dft", "known_error": "In our tests on 11 semiconductors with no atom heavier than tellurium, r²SCAN's split-off energies were typically 5% under the measured ones (in Carrier and Wei, arXiv:cond-mat/0403409), while its gaps are usually too narrow, and its spin splittings have had only one test against measurement (Sakano et al., arXiv:1205.3005)."}, "notes": ["The bands, and so the gap, were made self-consistent with spin–orbit coupling, with no atom moved.", "The crystal has an inversion, which with time reversal keeps every level twofold, so no band's spins are split.", "Coordinates of k are in the reciprocal axes of the conventional cell.", "The remaining notes are on the crystal's structure and ground state.", "The gap of a halide in r²SCAN is typically 25 to 35% too narrow, by our tests."], "values": {"r²SCAN_gap_without_the_coupling_eV": 5.73, "r²SCAN_gap_with_the_coupling_eV": 5.72, "valence_top_at": "zone-boundary point k = (0, 0.5, 1)", "conduction_bottom_at": "Γ", "valence_spin_splitting_meV": 0, "valence_spin_splitting_coefficient_α_eV_Å": 0, "conduction_spin_splitting_meV": 0, "conduction_spin_splitting_coefficient_α_eV_Å": 0}, "structure": {"cell": {"a": 10.002, "c": 12.534}, "sites": [["K", "6a", 0, 0, 0.25], ["K", "18e", 0.3659, 0, 0.25], ["Zn", "6b", 0, 0, 0], ["F", "36f", 0.0238, 0.1781, 0.4049]], "relaxed_in": "r²SCAN", "starting_structure": "a calculated one from the Alexandria database"}, "ground_state": {"method": "r²SCAN", "program": "dft", "energy_above_hull_meV_per_atom": 10, "magnetic_order": "none"}, "notes_on_the_results": {"notes": ["Without the coupling, neither edge is a threefold level that lies clear of the other bands, so no split-off energy is given."]}, "run_times": {"this_property": ["r²SCAN+SOC single point with band energies (22 atoms, 32 k-points, with a search for the band edges over many further k-points): 12 s on 16 vCPUs (AMD EPYC)."]}}